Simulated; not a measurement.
{"formula": "Co5Ir", "space_group": "P-62m", "property": "magnetic moments under pressure", "method": {"name": "r²SCAN, from cells of slightly less and more volume with the shape and atoms relaxed, at 0 K", "program": "dft", "known_error": "In our tests of r²SCAN on three strongly magnetic metals, the net moment's fall with pressure was within 12% of the measured one in two of them, but three times too small in YFe₂, and in 29 crystals whose d ln m/d ln V was 1 or more, another meta-GGA found no magnetic order in half, and typically differed by a factor of two in the rest."}, "notes": ["The values leave out spin–orbit coupling.", "The remaining notes are on the crystal's structure and ground state.", "r²SCAN puts the magnetic metals Cr, Fe and Co too low in energy beside many of their compounds, so one that has been made can seem unstable, most of all where that element is among its competing phases.", "The magnetic orders were compared without spin–orbit coupling, which is strong on Ir, and can change which is lowest.", "r²SCAN can give a metal moments that are too large, or that the real one lacks, and can choose the wrong order."], "structure": {"cell": {"a": 4.399, "c": 4.083}, "sites": [["Co", "2c", "1/3", "2/3", 0], ["Co", "3g", 0.3425, 0, 0.5], ["Ir", "1a", 0, 0, 0]], "relaxed_in": "r²SCAN", "starting_structure": "a calculated one from the Alexandria database"}, "values": {"log_moment_slope_with_log_volume": 0.49, "hydrostatic_bulk_modulus_GPa": 249}, "ground_state": {"method": "r²SCAN", "program": "dft", "energy_above_hull_meV_per_atom": 17, "magnetic_order": "ferromagnetic"}, "notes_on_the_results": {"notes": ["With 2% less and more volume (steps of 0.02 in ln V), and the shape and atoms relaxed, in the same magnetic order, the pressure changes by +5.20 and −4.77 GPa, which is a bulk modulus of 249 GPa. Each 1% of volume changes a by 0.33% and c by 0.33%.", "The integral of the spin density's size, which is 1.89 μB per atom, changes by −1.04% when squeezed and by +0.91% when stretched, so d ln m/d ln V is 0.49. The net moment changes by −0.069 and +0.053 μB per formula unit."]}, "run_times": {"this_property": ["r²SCAN relaxation in a fixed cell, 5 runs (6 atoms, 1,452 k-points, spin-polarised): from 13 s (1 step) to 21 s (3 steps) on 16 vCPUs, summing to 80 s."]}}